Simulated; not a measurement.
{"material": "amorphous Ti₀.₆Hf₀.₄O₁.₇₁N₀.₁₉ on Si", "family": "amorphous insulators on silicon, germanium and other cubic channels", "design": {"channel": "Si", "host": "Ti", "guest": "Hf", "share": 0.4, "nitrogen": 0.1}, "what": "one periodic stack of amorphous Ti₀.₆Hf₀.₄O₁.₇₁N₀.₁₉ and Si(001), with two interfaces", "formula": "Hf16Ti24N10O81Si88", "method": "A stack is periodic, with two abrupt interfaces on Si(001), and has no native oxide, interlayer, hydrogen or fixed charge. The insulator has just enough extra anions to take the electrons of the faces' cut bonds. The insulator was melted and quenched between the faces by the learned potential PET-MAD, with every mass set to 25 u, under restraints that keep the channel whole, its back bonds free of anions, the anions apart and the film unpolarised. Then r²SCAN relaxed it for up to about eight steps at one k-point, with the channel's inner planes held, and lined up the two sides by the potentials at their atoms. The insulator's edges are medians over 6 cells of the glass alone, which PET-MAD quenched and r²SCAN relaxed. They are from PBE0 with 1/ε∞ of exact exchange, in one snapshot of PET-MAD's zero-point and 300 K vibrations. The channel's edges are HSE06's at r²SCAN's lattice, with the valence edge raised as spin–orbit coupling raises r²SCAN's. The code is our DFT code, but for the channel's lattice and spin–orbit shift and the glass's ε∞, which are VASP's.", "check_against_measurements": {"summary": "This method failed its check, against internal photoemission from one group on 12 channels and photoemission from seven groups on silicon. Between channels, a change in the insulator's conduction edge over the channel's valence edge was 0.68 eV off (root mean square), where 0.5 was allowed and predicting no change gives 0.70. A change of insulator was 0.69 eV off for electrons, against 0.64, and 0.87 for holes, against 0.92. Without silica, both were about twice as far off as predicting no change. Against internal photoemission, the conduction edges of insulators other than silica lay 0.5 eV too low on silicon, on average, and 0.5 eV too high on germanium. Barriers for holes were 0.7 eV too high on average, and Al₂O₃'s and HfO₂'s on silicon 0.9 to 2.3 eV too high. Nine of the alloy channels weren't compared, SiGe among them. The channel's gap, which the barrier for electrons subtracts, is unchecked, as are the density, the permittivity and the bonds.", "properties": {}}, "caveats": ["The potential feels no long-range field, and it sets where the ions near the interface end up, and so the interface's dipole. Melting eight pairs again in r²SCAN moved their mean barriers by up to 0.7 eV, and the standard errors leave that out.", "A stack has a gap if r²SCAN gives it over 0.3 eV at its one k-point. The others are averaged in, and the mean is unsound if they are the majority.", "By our own rule, a cell is partly crystallised if its cations' strongest Bragg peak is over half a perfect crystal's. Glassy ones have 0.15 to 0.4 of it, and some lie between.", "The hybrid's gaps of these glasses can miss those of real films by about 2 eV either way. Silica's is 9.9 eV against a measured 8.9 (Afanas'ev and Stesmans, 2000)."], "against_photoemission": "This very pair wasn't compared. In the check's TiO₂ on Si, the barrier for holes is 1.13 eV above one group's measured value. Nitrogen moves the valence edge, and this design may miss by another amount.", "this_stack": {"electron_barrier_ev": null, "hole_barrier_ev": null, "r2scan_gap_at_one_k_point_ev": 0.19}, "mean_of_all_stacks": {"electron_barrier_ev": null, "hole_barrier_ev": null, "percent_with_a_gap": 20.0}, "partly_crystallised": false, "strongest_bragg_peak_of_the_cations": 0.212, "mean_atom_of_the_channel_faces": {"bonds_to_insulator_anions": 2.0, "bonds_to_insulator_cations": 0.0, "bonds_along_the_face": 0.0, "share_with_under_four_bonds": 0.0}, "largest_force_left_ev_angstrom": 0.089, "quench_ps": 13.8, "structure_from_learned_potential": {"lattice_angstrom": [[10.88, 0.0, 0.0], [0.0, 10.88, 0.0], [0.0, 0.0, 30.349]], "sites_fractional": [["Si", 0.032, 0.0191, 0.4494], ["Si", 0.2468, 0.2118, 0.4547], ["Si", 0.0384, 0.5043, 0.4501], ["Si", 0.223, 0.7272, 0.4449], ["Si", 0.5259, 0.0304, 0.4488], ["Si", 0.7405, 0.2278, 0.4525], ["Si", 0.5257, 0.521, 0.4482], ["Si", 0.734, 0.7274, 0.4541], ["Si", 0.1398, 0.361, 0.4061], ["Si", 0.3834, 0.127, 0.402], ["Si", 0.1185, 0.8709, 0.4011], ["Si", 0.3802, 0.6269, 0.4043], ["Si", 0.6318, 0.3721, 0.4059], ["Si", 0.886, 0.1285, 0.4056], ["Si", 0.6318, 0.8751, 0.4079], ["Si", 0.8807, 0.6176, 0.4089], ["Si", 0.0033, 0.2537, 0.3591], ["Si", 0.2519, 0.9988, 0.3591], ["Si", 0.993, 0.7452, 0.3588], ["Si", 0.2548, 0.4971, 0.36], ["Si", 0.5035, 0.2554, 0.3585], ["Si", 0.7561, 0.0004, 0.361], ["Si", 0.5029, 0.7556, 0.36], ["Si", 0.7539, 0.4994, 0.3606], ["Si", 0.125, 0.125, 0.3137], ["Si", 0.375, 0.375, 0.3137], ["Si", 0.125, 0.625, 0.3137], ["Si", 0.375, 0.875, 0.3137], ["Si", 0.625, 0.125, 0.3137], ["Si", 0.875, 0.375, 0.3137], ["Si", 0.625, 0.625, 0.3137], ["Si", 0.875, 0.875, 0.3137], ["Si", 0.0, 0.0, 0.2689], ["Si", 0.25, 0.25, 0.2689], ["Si", 0.0, 0.5, 0.2689], ["Si", 0.25, 0.75, 0.2689], ["Si", 0.5, 0.0, 0.2689], ["Si", 0.75, 0.25, 0.2689], ["Si", 0.5, 0.5, 0.2689], ["Si", 0.75, 0.75, 0.2689], ["Si", 0.125, 0.375, 0.224], ["Si", 0.375, 0.125, 0.224], ["Si", 0.125, 0.875, 0.224], ["Si", 0.375, 0.625, 0.224], ["Si", 0.625, 0.375, 0.224], ["Si", 0.875, 0.125, 0.224], ["Si", 0.625, 0.875, 0.224], ["Si", 0.875, 0.625, 0.224], ["Si", 0.0, 0.25, 0.1792], ["Si", 0.25, 0.0, 0.1792], ["Si", 0.0, 0.75, 0.1792], ["Si", 0.25, 0.5, 0.1792], ["Si", 0.5, 0.25, 0.1792], ["Si", 0.75, 0.0, 0.1792], ["Si", 0.5, 0.75, 0.1792], ["Si", 0.75, 0.5, 0.1792], ["Si", 0.125, 0.125, 0.1344], ["Si", 0.375, 0.375, 0.1344], ["Si", 0.125, 0.625, 0.1344], ["Si", 0.375, 0.875, 0.1344], ["Si", 0.625, 0.125, 0.1344], ["Si", 0.875, 0.375, 0.1344], ["Si", 0.625, 0.625, 0.1344], ["Si", 0.875, 0.875, 0.1344], ["Si", 0.9942, 0.0074, 0.0871], ["Si", 0.2475, 0.2521, 0.0885], ["Si", 0.004, 0.4925, 0.0929], ["Si", 0.2489, 0.7519, 0.0887], ["Si", 0.4989, 0.0004, 0.0916], ["Si", 0.7517, 0.2492, 0.0862], ["Si", 0.4977, 0.4996, 0.0873], ["Si", 0.7452, 0.7535, 0.0913], ["Si", 0.1155, 0.3708, 0.043], ["Si", 0.3771, 0.1251, 0.047], ["Si", 0.1231, 0.8833, 0.0448], ["Si", 0.3715, 0.625, 0.042], ["Si", 0.6228, 0.3752, 0.0415], ["Si", 0.8735, 0.1253, 0.0354], ["Si", 0.6189, 0.8757, 0.0465], ["Si", 0.8695, 0.6147, 0.0547], ["Si", 0.9762, 0.2822, 0.9886], ["Si", 0.2752, 0.9858, 0.0014], ["Si", 0.003, 0.7279, 0.0137], ["Si", 0.2092, 0.5267, 0.0025], ["Si", 0.5162, 0.2239, 0.9998], ["Si", 0.7168, 0.0099, 0.9965], ["Si", 0.4798, 0.7724, 0.9991], ["Si", 0.7711, 0.4917, 0.002], ["O", 0.0811, 0.183, 0.6452], ["O", 0.2969, 0.0326, 0.8425], ["O", 0.8783, 0.3024, 0.8266], ["Ti", 0.9056, 0.3697, 0.537], ["O", 0.6365, 0.2972, 0.8966], ["Ti", 0.7348, 0.2274, 0.8547], ["O", 0.3867, 0.5573, 0.5712], ["O", 0.2822, 0.4623, 0.7886], ["O", 0.8693, 0.8909, 0.6586], ["O", 0.8424, 0.543, 0.8265], ["Ti", 0.8889, 0.5141, 0.6973], ["O", 0.466, 0.4673, 0.4919], ["O", 0.0953, 0.0903, 0.8707], ["O", 0.2646, 0.3263, 0.8772], ["O", 0.3502, 0.0032, 0.6649], ["O", 0.2645, 0.3445, 0.585], ["O", 0.9401, 0.9721, 0.4888], ["Ti", 0.2147, 0.4937, 0.8967], ["N", 0.6705, 0.745, 0.6832], ["Ti", 0.8618, 0.9036, 0.5349], ["Ti", 0.0887, 0.7983, 0.7673], ["O", 0.55, 0.8006, 0.6011], ["Ti", 0.668, 0.9674, 0.791], ["Ti", 0.6467, 0.3947, 0.6183], ["O", 0.0044, 0.4016, 0.6749], ["O", 0.9282, 0.7232, 0.7795], ["N", 0.6793, 0.7529, 0.77], ["O", 0.5124, 0.4906, 0.6506], ["Hf", 0.164, 0.3528, 0.6359], ["Hf", 0.3981, 0.9245, 0.6097], ["O", 0.8075, 0.2812, 0.496], ["O", 0.8642, 0.1299, 0.8807], ["O", 0.2699, 0.9431, 0.5644], ["O", 0.8077, 0.7448, 0.5975], ["O", 0.0852, 0.6533, 0.6227], ["Ti", 0.4018, 0.4528, 0.695], ["O", 0.9205, 0.7577, 0.9697], ["O", 0.6166, 0.1188, 0.9846], ["O", 0.1902, 0.7108, 0.7248], ["O", 0.7628, 0.0099, 0.5657], ["O", 0.1254, 0.2442, 0.8097], ["Hf", 0.4609, 0.3425, 0.8975], ["O", 0.6574, 0.3737, 0.8123], ["O", 0.1359, 0.6553, 0.8033], ["O", 0.0676, 0.4513, 0.8592], ["N", 0.54, 0.7353, 0.9502], ["O", 0.7809, 0.2876, 0.5828], ["Ti", 0.2796, 0.9648, 0.5064], ["Ti", 0.2054, 0.6851, 0.6627], ["O", 0.0207, 0.2704, 0.9377], ["O", 0.133, 0.6171, 0.4629], ["N", 0.1647, 0.0819, 0.4731], ["O", 0.9251, 0.6685, 0.6894], ["O", 0.6407, 0.7073, 0.8733], ["Ti", 0.7892, 0.3881, 0.778], ["O", 0.5456, 0.3099, 0.5754], ["O", 0.3094, 0.2963, 0.678], ["O", 0.1091, 0.8736, 0.651], ["Hf", 0.1673, 0.0645, 0.7965], ["O", 0.9992, 0.8998, 0.7299], ["O", 0.872, 0.1331, 0.6794], ["Ti", 0.0024, 0.5418, 0.8083], ["Hf", 0.3432, 0.1364, 0.7071], ["O", 0.7941, 0.4518, 0.6489], ["Hf", 0.0346, 0.0271, 0.6794], ["N", 0.6539, 0.1217, 0.8178], ["O", 0.3684, 0.8724, 0.9914], ["O", 0.108, 0.6374, 0.9894], ["O", 0.5051, 0.9274, 0.7973], ["Hf", 0.7799, 0.717, 0.8271], ["O", 0.2468, 0.5168, 0.6683], ["N", 0.8888, 0.761, 0.8849], ["O", 0.7446, 0.9263, 0.9531], ["Hf", 0.8287, 0.8123, 0.7233], ["Ti", 0.7476, 0.6486, 0.5526], ["Hf", 0.6453, 0.1334, 0.5924], ["Ti", 0.6134, 0.6465, 0.7295], ["O", 0.7423, 0.5783, 0.9603], ["O", 0.7858, 0.9117, 0.8306], ["O", 0.6261, 0.5636, 0.5831], ["O", 0.2514, 0.0494, 0.9531], ["O", 0.747, 0.9831, 0.7368], ["O", 0.4023, 0.5209, 0.8959], ["O", 0.2438, 0.8871, 0.7782], ["Ti", 0.9837, 0.7886, 0.6213], ["O", 0.4429, 0.277, 0.9574], ["O", 0.8455, 0.5222, 0.5447], ["O", 0.6512, 0.0098, 0.6482], ["O", 0.8685, 0.3863, 0.987], ["O", 0.5309, 0.1212, 0.7241], ["O", 0.6316, 0.6187, 0.4656], ["Ti", 0.0291, 0.7365, 0.9194], ["O", 0.0127, 0.4254, 0.4947], ["O", 0.3165, 0.2665, 0.4975], ["O", 0.9597, 0.46, 0.7581], ["O", 0.9958, 0.8641, 0.5688], ["Hf", 0.019, 0.2604, 0.8704], ["N", 0.3916, 0.6994, 0.8198], ["Ti", 0.3044, 0.6285, 0.7761], ["O", 0.4491, 0.2908, 0.8334], ["Hf", 0.4599, 0.699, 0.8904], ["O", 0.2585, 0.8097, 0.4879], ["O", 0.4867, 0.0617, 0.5827], ["O", 0.4827, 0.3687, 0.7345], ["Hf", 0.7337, 0.7463, 0.9345], ["O", 0.1684, 0.6492, 0.8984], ["O", 0.7382, 0.518, 0.7346], ["Hf", 0.5491, 0.2417, 0.7778], ["Ti", 0.2235, 0.9829, 0.8992], ["O", 0.3492, 0.7382, 0.6368], ["O", 0.3378, 0.1823, 0.774], ["O", 0.6333, 0.126, 0.4674], ["Hf", 0.8931, 0.284, 0.6382], ["O", 0.7306, 0.2614, 0.7429], ["N", 0.0849, 0.8902, 0.9116], ["O", 0.4323, 0.6056, 0.7295], ["O", 0.2261, 0.4603, 0.9544], ["Hf", 0.3973, 0.3759, 0.5427], ["Ti", 0.3677, 0.8755, 0.8209], ["Ti", 0.6947, 0.1293, 0.6948], ["O", 0.3554, 0.8553, 0.8871], ["N", 0.7724, 0.7704, 0.5069], ["Hf", 0.9424, 0.9582, 0.8683], ["O", 0.1627, 0.0835, 0.7264], ["Ti", 0.4775, 0.6295, 0.6086], ["Ti", 0.2848, 0.313, 0.8139], ["N", 0.6623, 0.2491, 0.6517], ["Ti", 0.6979, 0.8439, 0.6352], ["O", 0.0372, 0.9356, 0.812], ["O", 0.4391, 0.9902, 0.4905], ["O", 0.0063, 0.3442, 0.5876]]}, "structure_after_r2scan": {"lattice_angstrom": [[10.88, 0.0, 0.0], [0.0, 10.88, 0.0], [0.0, 0.0, 30.349]], "sites_fractional": [["Si", 0.0312, 0.0198, 0.4472], ["Si", 0.2442, 0.2134, 0.4526], ["Si", 0.036, 0.5086, 0.4482], ["Si", 0.2232, 0.7282, 0.4432], ["Si", 0.5246, 0.0311, 0.4466], ["Si", 0.7394, 0.2281, 0.4499], ["Si", 0.5262, 0.5221, 0.4471], ["Si", 0.7321, 0.7289, 0.4522], ["Si", 0.1367, 0.362, 0.4057], ["Si", 0.3822, 0.1289, 0.401], ["Si", 0.118, 0.8705, 0.4001], ["Si", 0.3807, 0.6276, 0.4038], ["Si", 0.6314, 0.3736, 0.4051], ["Si", 0.8859, 0.1298, 0.4041], ["Si", 0.6297, 0.8753, 0.4069], ["Si", 0.8792, 0.6199, 0.4082], ["Si", 0.0032, 0.2546, 0.3581], ["Si", 0.2517, 0.9992, 0.3585], ["Si", 0.993, 0.7451, 0.358], ["Si", 0.2546, 0.4972, 0.3598], ["Si", 0.5038, 0.2559, 0.3577], ["Si", 0.7555, 0.0003, 0.3603], ["Si", 0.5026, 0.7551, 0.3591], ["Si", 0.7539, 0.5001, 0.3598], ["Si", 0.125, 0.125, 0.3137], ["Si", 0.375, 0.375, 0.3137], ["Si", 0.125, 0.625, 0.3137], ["Si", 0.375, 0.875, 0.3137], ["Si", 0.625, 0.125, 0.3137], ["Si", 0.875, 0.375, 0.3137], ["Si", 0.625, 0.625, 0.3137], ["Si", 0.875, 0.875, 0.3137], ["Si", 0.0, 0.0, 0.2689], ["Si", 0.25, 0.25, 0.2689], ["Si", 0.0, 0.5, 0.2689], ["Si", 0.25, 0.75, 0.2689], ["Si", 0.5, 0.0, 0.2689], ["Si", 0.75, 0.25, 0.2689], ["Si", 0.5, 0.5, 0.2689], ["Si", 0.75, 0.75, 0.2689], ["Si", 0.125, 0.375, 0.224], ["Si", 0.375, 0.125, 0.224], ["Si", 0.125, 0.875, 0.224], ["Si", 0.375, 0.625, 0.224], ["Si", 0.625, 0.375, 0.224], ["Si", 0.875, 0.125, 0.224], ["Si", 0.625, 0.875, 0.224], ["Si", 0.875, 0.625, 0.224], ["Si", 0.0, 0.25, 0.1792], ["Si", 0.25, 0.0, 0.1792], ["Si", 0.0, 0.75, 0.1792], ["Si", 0.25, 0.5, 0.1792], ["Si", 0.5, 0.25, 0.1792], ["Si", 0.75, 0.0, 0.1792], ["Si", 0.5, 0.75, 0.1792], ["Si", 0.75, 0.5, 0.1792], ["Si", 0.125, 0.125, 0.1344], ["Si", 0.375, 0.375, 0.1344], ["Si", 0.125, 0.625, 0.1344], ["Si", 0.375, 0.875, 0.1344], ["Si", 0.625, 0.125, 0.1344], ["Si", 0.875, 0.375, 0.1344], ["Si", 0.625, 0.625, 0.1344], ["Si", 0.875, 0.875, 0.1344], ["Si", 0.9939, 0.0077, 0.0871], ["Si", 0.2474, 0.2522, 0.0885], ["Si", 0.0022, 0.4941, 0.0928], ["Si", 0.2482, 0.7525, 0.0887], ["Si", 0.4984, 0.001, 0.091], ["Si", 0.7507, 0.2503, 0.0861], ["Si", 0.4976, 0.4998, 0.0873], ["Si", 0.7446, 0.7542, 0.0911], ["Si", 0.1139, 0.3713, 0.0432], ["Si", 0.3761, 0.1266, 0.0459], ["Si", 0.1208, 0.8825, 0.0443], ["Si", 0.3715, 0.6263, 0.0417], ["Si", 0.6222, 0.3763, 0.0407], ["Si", 0.8718, 0.1261, 0.0352], ["Si", 0.6192, 0.876, 0.0453], ["Si", 0.8684, 0.6164, 0.054], ["Si", 0.973, 0.2839, 0.9903], ["Si", 0.2731, 0.9853, 0.0015], ["Si", 0.0021, 0.7276, 0.0123], ["Si", 0.2077, 0.5278, 0.0037], ["Si", 0.5169, 0.2238, 0.9989], ["Si", 0.7162, 0.0116, 0.9957], ["Si", 0.4772, 0.7748, 0.9988], ["Si", 0.7708, 0.4935, 0.0016], ["O", 0.0771, 0.1912, 0.6441], ["O", 0.2903, 0.0374, 0.8414], ["O", 0.8772, 0.3119, 0.8247], ["Ti", 0.8985, 0.3736, 0.5341], ["O", 0.6364, 0.3089, 0.8937], ["Ti", 0.731, 0.2386, 0.8517], ["O", 0.3761, 0.5669, 0.5667], ["O", 0.2642, 0.4662, 0.7872], ["O", 0.8538, 0.8924, 0.6556], ["O", 0.853, 0.5541, 0.8247], ["Ti", 0.8788, 0.5204, 0.6957], ["O", 0.4661, 0.4672, 0.4908], ["O", 0.0889, 0.0904, 0.871], ["O", 0.266, 0.329, 0.8772], ["O", 0.3352, 0.0149, 0.6621], ["O", 0.2532, 0.3611, 0.5831], ["O", 0.9365, 0.9779, 0.4868], ["Ti", 0.2155, 0.4932, 0.8986], ["N", 0.6564, 0.7484, 0.6815], ["Ti", 0.8536, 0.9122, 0.5319], ["Ti", 0.0682, 0.8059, 0.7652], ["O", 0.5378, 0.8047, 0.5986], ["Ti", 0.6578, 0.9747, 0.7914], ["Ti", 0.6382, 0.3997, 0.6147], ["O", 0.9954, 0.4114, 0.6711], ["O", 0.9067, 0.751, 0.7753], ["N", 0.6663, 0.7553, 0.7688], ["O", 0.4991, 0.4973, 0.6482], ["Hf", 0.1562, 0.3617, 0.6347], ["Hf", 0.3841, 0.929, 0.6081], ["O", 0.8036, 0.2816, 0.4945], ["O", 0.8577, 0.1365, 0.8782], ["O", 0.26, 0.9474, 0.5626], ["O", 0.7941, 0.7438, 0.5956], ["O", 0.074, 0.6582, 0.621], ["Ti", 0.3917, 0.4615, 0.693], ["O", 0.9204, 0.7587, 0.9677], ["O", 0.6161, 0.1192, 0.9821], ["O", 0.1743, 0.7195, 0.7234], ["O", 0.7529, 0.0173, 0.563], ["O", 0.1205, 0.2477, 0.811], ["Hf", 0.4595, 0.3475, 0.8967], ["O", 0.6554, 0.3786, 0.8092], ["O", 0.1088, 0.6507, 0.7998], ["O", 0.0646, 0.4447, 0.8629], ["N", 0.5368, 0.7387, 0.9488], ["O", 0.7681, 0.2997, 0.5815], ["Ti", 0.2776, 0.968, 0.5041], ["Ti", 0.1917, 0.6934, 0.6612], ["O", 0.0195, 0.2646, 0.9393], ["O", 0.1329, 0.6185, 0.4614], ["N", 0.1638, 0.0822, 0.4706], ["O", 0.9135, 0.6752, 0.6877], ["O", 0.6356, 0.709, 0.8715], ["Ti", 0.7856, 0.3889, 0.7733], ["O", 0.5339, 0.3125, 0.574], ["O", 0.3022, 0.3041, 0.6761], ["O", 0.0969, 0.879, 0.6489], ["Hf", 0.1585, 0.0688, 0.7964], ["O", 0.9897, 0.9103, 0.7264], ["O", 0.8642, 0.1356, 0.6752], ["Ti", 0.0066, 0.5172, 0.8092], ["Hf", 0.3333, 0.1447, 0.7055], ["O", 0.7812, 0.4556, 0.6484], ["Hf", 0.0304, 0.0356, 0.6773], ["N", 0.6465, 0.131, 0.8155], ["O", 0.367, 0.8744, 0.9888], ["O", 0.1075, 0.6367, 0.9885], ["O", 0.4949, 0.9311, 0.7964], ["Hf", 0.7755, 0.7221, 0.8256], ["O", 0.2359, 0.5247, 0.6677], ["N", 0.8832, 0.7656, 0.8831], ["O", 0.7458, 0.9297, 0.9515], ["Hf", 0.8139, 0.8233, 0.7208], ["Ti", 0.7351, 0.6518, 0.5494], ["Hf", 0.6333, 0.1357, 0.5902], ["Ti", 0.6008, 0.6516, 0.7293], ["O", 0.7387, 0.5815, 0.96], ["O", 0.773, 0.9166, 0.8311], ["O", 0.6141, 0.5653, 0.5811], ["O", 0.2432, 0.0484, 0.9531], ["O", 0.7335, 0.9894, 0.7364], ["O", 0.4013, 0.5253, 0.8955], ["O", 0.2288, 0.8874, 0.7793], ["Ti", 0.9696, 0.7926, 0.6194], ["O", 0.4458, 0.2767, 0.9554], ["O", 0.8334, 0.5274, 0.5413], ["O", 0.641, 0.0125, 0.6459], ["O", 0.8686, 0.3909, 0.9839], ["O", 0.5206, 0.1298, 0.7217], ["O", 0.6314, 0.6197, 0.4662], ["Ti", 0.0245, 0.7363, 0.9169], ["O", 0.0059, 0.4327, 0.4934], ["O", 0.3102, 0.2688, 0.4964], ["O", 0.9507, 0.4566, 0.7545], ["O", 0.9829, 0.8682, 0.5675], ["Hf", 0.0122, 0.2579, 0.8731], ["N", 0.3755, 0.7005, 0.818], ["Ti", 0.2879, 0.6344, 0.7743], ["O", 0.446, 0.3041, 0.8312], ["Hf", 0.4582, 0.703, 0.89], ["O", 0.2592, 0.8122, 0.4859], ["O", 0.4765, 0.063, 0.5807], ["O", 0.4781, 0.3801, 0.7325], ["Hf", 0.7304, 0.7489, 0.9342], ["O", 0.1633, 0.647, 0.8964], ["O", 0.7298, 0.5234, 0.7336], ["Hf", 0.5409, 0.2511, 0.7753], ["Ti", 0.2198, 0.9844, 0.8989], ["O", 0.3358, 0.7436, 0.6347], ["O", 0.3325, 0.1917, 0.7727], ["O", 0.6325, 0.1265, 0.4648], ["Hf", 0.8848, 0.291, 0.6361], ["O", 0.7258, 0.2643, 0.7394], ["N", 0.0824, 0.8886, 0.9082], ["O", 0.4181, 0.613, 0.7287], ["O", 0.229, 0.4603, 0.9555], ["Hf", 0.3878, 0.3805, 0.5404], ["Ti", 0.3573, 0.8779, 0.8202], ["Ti", 0.6829, 0.1334, 0.6915], ["O", 0.3505, 0.858, 0.8854], ["N", 0.7686, 0.7771, 0.5049], ["Hf", 0.9335, 0.9613, 0.8682], ["O", 0.155, 0.0907, 0.7261], ["Ti", 0.4645, 0.6348, 0.6056], ["Ti", 0.2797, 0.3183, 0.8136], ["N", 0.6498, 0.252, 0.6497], ["Ti", 0.6853, 0.8445, 0.6329], ["O", 0.0218, 0.9466, 0.8102], ["O", 0.4377, 0.9939, 0.4888], ["O", 0.996, 0.3453, 0.5852]]}, "definitions": "The barrier for holes is the channel's valence edge less the insulator's, and that for electrons is the insulator's conduction edge less the channel's. By our own rule, the glass's valence edge passes over one filled level for every 20 anions, which in oxides usually puts it 0.2 to 0.7 eV under the highest, and with nitrogen can put it further. Its conduction edge passes over up to as many empty levels that are spread over fewer than ten atoms.", "notes_on_the_results": {"why_null": "Most of this design's stacks have no gap, so charge can cross their interfaces and pin the line-up. The mean barriers are left null, as are those of each stack with no gap."}, "run_times": ["r²SCAN and HSE06 on the channel's crystal in our DFT code (8 atoms): 26 s on 16 vCPUs (Intel Xeon).", "melt, quench and vibrations of the glass with PET-MAD, 6 runs (102 atoms): 1,006 to 1,178 s each on 4 vCPUs (Intel Xeon).", "r²SCAN relaxation of the glass in our DFT code, 6 runs (102 atoms): 224 to 1,643 s each on 16 vCPUs (AMD EPYC, Intel Xeon).", "levels of the glass in our DFT code, once with HSE06 and twice with dielectric-dependent PBE0, 6 runs (102 atoms): 353 to 1,717 s each on 16 vCPUs (AMD EPYC).", "melt and quench of the insulator on the channel with PET-MAD, 10 runs (219 atoms): 956 to 1,592 s each on 16 vCPUs (AMD EPYC, Intel Xeon).", "r²SCAN relaxation of the stack in our DFT code, 10 runs (219 atoms): 168 to 379 s each on 16 vCPUs (AMD EPYC, Intel Xeon)."]}